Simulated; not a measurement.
{"formula": "Mg5Rh2Ir", "space_group": "I4/mmm", "property": "Mössbauer parameters", "of": {"nucleus": "193Ir"}, "method": {"name": "r²SCAN", "program": "dft", "known_error": "These runs use's own PAW data, which differ from the ground state's."}, "notes": ["Spin–orbit coupling is left out, which can move the gradients at and beside Ir. In our tests it moved some heavy elements' by next to nothing, and Bi's in Bi₂Se₃ by over half."], "structure": {"cell": {"a": 6.326, "c": 6.256}, "sites": [["Mg", "2a", 0, 0, 0], ["Mg", "8f", 0.25, 0.25, 0.25], ["Rh", "4c", 0, 0.5, 0], ["Ir", "2b", 0, 0, 0.5]], "relaxed_in": "r²SCAN", "starting_structure": "a calculated one from the Alexandria database"}, "values": {"sites": {"Ir": {"isomer_shift_mm_per_s": -0.21, "quadrupole_splitting_mm_per_s": 1.86, "Vzz_1e21_V_per_m2": 12.0, "asymmetry": 0, "Vzz_axis": "along c"}}}, "ground_state": {"method": "r²SCAN", "program": "dft", "energy_above_hull_meV_per_atom": 59, "magnetic_order": "none"}, "notes_on_the_results": {"notes": ["The parameters are for atoms at rest. Velocities are for the γ ray of 73 keV. The splitting has the sign of eQVzz, for the ground level's tabulated quadrupole moment Q of +751 mb (Stone, IAEA, INDC(NDS)-0833, 2021).", "By Löwdin's projections in the DFT code, Ir's d orbitals hold 8.69 electrons, and dxy + dx²−y² − (dxz + dyz)/2 − dz² is −0.07, with z along the axis of Vzz. These counts move charge from anions to cations, so they compare only between sites with like neighbours, and to about 0.03 electron. A positive imbalance makes Vzz more positive, but uneven p orbitals, which aren't counted, often outweigh it.", "The isomer shift is against Ir metal, from the density at the nucleus by a straight line that is fitted to the measured shifts of 7 sites. So few sites make the known error itself unsure, and five of them are complex ions, which we calculated in salts of our own choice."]}, "run_times": {"this_property": ["r²SCAN single point with electric field gradients (8 atoms, 2,916 k-points): 29 s on 4 vCPUs (Intel Xeon).", "r²SCAN single point with electric field gradients on a coarser k-mesh as a check (8 atoms, 1,372 k-points): 32 s on 4 vCPUs (Intel Xeon).", "r²SCAN single point (8 atoms, 9×9×9 k-mesh): 15 s on 4 vCPUs (AMD EPYC).", "Together these used 5.1 vCPU-minutes."]}}